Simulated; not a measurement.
{"formula": "LaH2", "space_group": "Fm-3m", "property": "relaxed structure and ground state", "method": {"name": "PBEsol", "program": "VASP 6.6.1", "in_general": "The crystal is relaxed with density functional theory in VASP, a plane-wave PAW code, using PBEsol, a GGA functional, with spin. DFT starts from a learned potential's guess (PET-MAD or PET-OMat) where that lies near the starting structure, and from the starting structure too where the guess goes far. A few collinear magnetic orders are tried wherever a moment survives, and the relaxation keeps the starting symmetry unless such an order lowers it. All this is at 0 K, for perfectly ordered crystals, without zero-point energy, spin–orbit coupling, a Hubbard U or long-range dispersion forces. VASP gives the energies, forces and stresses, and our own optimiser moves the atoms and the cell, with the stress corrected for the finite cutoff."}, "structure": {"cell": {"a": 5.594}, "sites": [["La", "4a", 0, 0, 0], ["H", "8c", 0.25, 0.25, 0.25]], "relaxed_in": "PBEsol", "starting_structure": "a measured one from the Crystallography Open Database", "before_relaxation": {"space_group": "Fm-3m", "cell": {"a": 5.658}, "sites": [["La", "4a", 0, 0, 0], ["H", "8c", 0.25, 0.25, 0.25]]}}, "values": {"volume_Å3_per_atom": 14.59, "density_g_per_cm3": 5.35, "formation_energy_eV_per_atom": -0.675, "band_gap_eV": 0.0, "magnetic_order": "none"}, "measured": ["Measured at an unlisted temperature: a = 5.658 Å (Zeitschrift für Physikalische Chemie (Frankfurt Am Main) 114, 45, 1979; COD 1538926). The relaxed volume is 3.4% smaller."], "notes_on_the_results": {"notes": ["Relaxed LaH₂: space group Fm-3m, 3 atoms in the primitive cell, 14.59 Å³ per atom, 5.35 g/cm³", "Neighbours: La has 8 H at 2.42 Å and 12 La at 3.96 Å [LaH₈ cube]. H has 4 La at 2.42 Å.", "Formation energy: −0.675 eV per atom, from double hcp La (space group P6_3/mmc) and H₂ molecules.", "Magnetism: no moments. Weak ones appear on a coarse mesh of k-points, but not on the finest.", "Band gap (PBEsol): none, so it is a metal. The density of states at the Fermi level, averaged over about 0.1 eV, is 0.32 per eV per atom."]}, "run_times": {"this_calculation": ["VASP, PBEsol single point, 3 runs (3 atoms, light settings): from 5 s (8×8×8 k-mesh) to 19 s (8×8×8 k-mesh, spin-polarised) on 16 vCPUs (Intel Xeon), summing to 42 s.", "The learned potential PET-OMat, finite-difference Hessian to precondition DFT's relaxation, 3 runs (3 atoms): 9 to 12 s each on 4 vCPUs (AMD EPYC), summing to 30 s.", "VASP, PBEsol relaxation, 3 runs (3 atoms, spin-polarised, 3 steps): from 32 s (432 k-points) to 55 s (14×14×14 k-mesh) on 16 vCPUs, summing to 2.0 min.", "VASP, PBEsol single point with band energies (3 atoms, 1,024 k-points, bands at 96 k-points): 41 s on 16 vCPUs (AMD EPYC).", "Together these used 57 vCPU-minutes."]}}